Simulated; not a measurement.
{"formula": "Si3P4", "space_group": "P-43m", "property": "effective masses", "method": {"name": "r²SCAN without spin–orbit coupling or phonons, as the bare bands' conductivity masses, averaged over each edge's carriers at 300 K", "program": "The DFT code and BoltzTraP2 26.3.1", "known_error": "In our tests against HSE06 with spin–orbit coupling, r²SCAN's mean masses were 8% off for the electrons of 12 semiconductors and 13% off for the holes of nine, which were mostly too light."}, "notes": ["The distance to the next band is the least at one k-point, among the states within 0.1 eV of the edge."], "values": {"electron_mass_mₑ": 0.47, "electron_density_of_states_mass_mₑ": 0.96, "effective_density_of_conduction_states_at_300_K_per_cm3": 2.3e+19, "conduction_bottom_at": "Γ", "distance_to_the_next_conduction_band_eV": 0.0, "hole_mass_mₑ": 0.48, "hole_density_of_states_mass_mₑ": 1.3, "effective_density_of_valence_states_at_300_K_per_cm3": 3.8e+19, "valence_top_at": "R", "distance_to_the_next_valence_band_eV": 0.0}, "structure": {"cell": {"a": 5.083}, "sites": [["Si", "3c", 0, 0.5, 0.5], ["P", "4e", 0.2274, 0.2274, 0.2274]], "relaxed_in": "r²SCAN", "starting_structure": "a calculated one from the Alexandria database"}, "ground_state": {"method": "r²SCAN", "program": "dft", "energy_above_hull_meV_per_atom": 31, "magnetic_order": "none"}, "notes_on_the_results": {"notes": ["Two bands meet at the conduction bottom.", "Three bands meet at the valence top.", "The remaining notes are on the crystal's structure and ground state.", "At its size, the gap in r²SCAN is typically 20 to 40% too narrow, by our tests, and can be under half the real one."]}, "run_times": {"this_property": ["r²SCAN single point with band energies, 4 runs (7 atoms, 256 k-points): from 8 s (bands at 28 k-points) to 18 s (bands at 244 k-points) on 4 vCPUs (AMD EPYC), summing to 56 s.", "r²SCAN single point with band energies, 2 runs (7 atoms, 256 k-points, bands at 320 k-points): 7 s each on 16 vCPUs (AMD EPYC).", "BoltzTraP2, band interpolation and Boltzmann transport (7 atoms, 8 bands, 622 irreducible k-points): 24 s on 4 vCPUs (AMD EPYC).", "Together these used 9.1 vCPU-minutes."]}}